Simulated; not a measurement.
{"formula": "Ti2Zn2Al7", "space_group": "C2/m", "property": "electric field gradients and quadrupole couplings", "method": {"name": "r²SCAN", "program": "dft", "known_error": "In our tests on 74 crystals, 83 quadrupole couplings of various elements lay typically 10% from the measured ones, and within 25% four times in five, though small ones can be far off."}, "notes": ["The gradients are for atoms at rest. Vzz is the tensor's principal value of largest size. A coupling is the size of eQVzz/h, for the isotope's tabulated quadrupole moment Q (Stone, IAEA, INDC(NDS)-0833, 2021). A site's number counts its element's sites in the structure's order."], "caution": "Some of these results are doubtful; see the notes after them.", "structure": {"cell": {"a": 6.769, "b": 8.51, "c": 6.497, "beta": 107.57}, "sites": [["Ti", "4i", 0.4063, 0, 0.6803], ["Zn", "4g", 0, 0.2815, 0], ["Al", "2c", 0, 0, 0.5], ["Al", "4i", 0.1956, 0, 0.9776], ["Al", "8j", 0.1953, 0.2873, 0.6691]], "relaxed_in": "r²SCAN", "starting_structure": "a calculated one from the Alexandria database"}, "values": {"sites": {"Ti": {"Vzz_1e21_V_per_m2": 2.04, "asymmetry": 0.74, "isotope": "49Ti", "quadrupole_coupling_size_MHz": 12.2, "highest_NQR_line_MHz": 2.46}, "Zn": {"Vzz_1e21_V_per_m2": 5.63, "asymmetry": 0.9, "isotope": "67Zn", "quadrupole_coupling_size_MHz": 16.6, "highest_NQR_line_MHz": 4.47}, "Al1": {"Vzz_1e21_V_per_m2": -4.11, "asymmetry": 0.44, "Vzz_axis": "towards a neighbouring Ti", "isotope": "27Al", "quadrupole_coupling_size_MHz": 14.6, "highest_NQR_line_MHz": 4.22}, "Al2": {"Vzz_1e21_V_per_m2": 1.38, "asymmetry": 0.95, "Vzz_axis": "along b", "isotope": "27Al", "quadrupole_coupling_size_MHz": 4.89, "highest_NQR_line_MHz": 1.3}, "Al3": {"Vzz_1e21_V_per_m2": 3.45, "asymmetry": 0.98, "isotope": "27Al", "quadrupole_coupling_size_MHz": 12.2, "highest_NQR_line_MHz": 3.25}}}, "ground_state": {"method": "r²SCAN", "program": "dft", "energy_above_hull_meV_per_atom": 101, "magnetic_order": "none"}, "notes_on_the_results": {"notes": ["By Löwdin's projections, Al1's p orbital along the axis of Vzz holds 0.85 electrons, and the two across it 0.62 each on average; Al2's p orbital along the axis of Vzz holds 0.82 electrons, and the two across it 0.82 each on average; Al3's p orbital along the axis of Vzz holds 0.64 electrons, and the two across it 0.87 each on average. These counts move charge from anions to cations, so they compare only between sites with like neighbours, and to about 0.03 electron. In our tests such counts followed large changes of a gradient, but not always those of about 10%.", "At Ti and Zn, a coarser mesh of k-points may change the gradient by up to a quarter, or by 0.04 × 10²¹ V/m² where it is small.", "Where the asymmetry is near 1, Vzz's sign and axis say little."]}, "run_times": {"this_property": ["r²SCAN single point with electric field gradients, 2 runs (11 atoms): 7 s (480 k-points) and 14 s (1,024 k-points) on 16 vCPUs.", "r²SCAN single point (11 atoms, 480 k-points): 10 s on 16 vCPUs (AMD EPYC).", "Together these used 8.3 vCPU-minutes."]}}